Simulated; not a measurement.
{"formula": "Ni3Ge4", "space_group": "C2/m", "property": "surface energy and work function", "of": {"face": "(0 1 0)", "termination": "Ni3Ge4, with Ni3Ge4 at 1.87 Å beneath it as cut"}, "method": {"name": "r²SCAN on a slab", "program": "dft", "known_error": "In our r²SCAN tests, work functions were 0.2 eV too low on average and up to 0.7 (37 faces of 16 crystals), and five elements' mean surface energies within 21% of measurement; compounds' are untested."}, "notes": ["The slab has no spin, so any moment that Ni would take up at the face is left out.", "The surface stress is rough: in our test on one face of a metal, it went from 0.8 to 1.9 N/m with the mesh and the thickness.", "The cut breaks 22.8 Ni–Ge (2.43 to 2.46 Å), 3.8 Ge–Ge (2.80 Å) and 3.8 Ni–Ni (2.49 Å) bonds per nm², for the two new faces together.", "The slab is bare and stoichiometric. A learned potential (PET-OMat) chose its cut and starting positions, from which r²SCAN relaxed it. A reconstruction may have been missed, and no other thickness was tried."], "values": {"surface_energy_J_per_m2": 1.41, "work_function_eV": 4.79, "tensile_surface_stress_averaged_over_directions_N_per_m": 1.6, "outer_atoms_move_out_from_slab_middle_A": {"Ni": {"least": -0.17, "greatest": -0.07}, "Ge": {"least": -0.04, "greatest": 0.08}}}, "structure": {"cell": {"a": 11.206, "b": 3.734, "c": 4.819, "beta": 102.93}, "sites": [["Ni", "2a", 0, 0, 0], ["Ni", "4i", 0.2106, 0, 0.3332], ["Ge", "4i", 0.1776, 0, 0.8207], ["Ge", "4i", 0.4341, 0, 0.6801]], "relaxed_in": "r²SCAN", "starting_structure": "a calculated one from the Alexandria database", "slab": {"atoms": 42, "thickness_A": 11.2, "surface_cell": {"a": 4.82, "b": 11.16, "gamma": 78.1}}}, "ground_state": {"method": "r²SCAN", "program": "dft", "energy_above_hull_meV_per_atom": 37, "magnetic_order": "none"}, "run_times": {"this_property": ["The learned potential PET-OMat, first guess at the structure, which DFT may not use (7 atoms): 10 s on 4 vCPUs (Intel Xeon).", "The learned potential PET-OMat, screening and relaxations of candidate slabs, 4 runs (at most 112 atoms): from 31 s (1 face) to 4.2 min (15 faces) on 16 vCPUs, summing to 6.2 min.", "r²SCAN relaxation in a fixed cell, 2 runs (cell with vacuum): 23 s (21 atoms, 100 k-points, 4 steps) and 66 s (42 atoms, 32 k-points, 6 steps) on 16 vCPUs (AMD EPYC).", "r²SCAN relaxation in a fixed cell (21 atoms, 80 k-points, cell with vacuum, 5 steps): 2.4 min on 4 vCPUs (Intel Xeon Platinum 8488C).", "r²SCAN single point, 3 runs: from 29 s (21 atoms, 225 k-points, cell with vacuum) to 57 s (42 atoms, 60 k-points, cell with vacuum) on 16 vCPUs (AMD EPYC), summing to 2.1 min.", "r²SCAN single point, 3 runs: from 97 s (7 atoms, 3,150 k-points) to 3.1 min (7 atoms, 2,160 k-points) on 4 vCPUs (Intel Xeon), summing to 7.5 min.", "Together these used 3.3 vCPU-hours.", "These runs were for 3 cuts of its faces together."]}}